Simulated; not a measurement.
{"formula": "Li2YNpO6", "space_group": "R-3", "property": "refractive index and optical absorption", "method": {"name": "r²SCAN with spin–orbit coupling, by independent particles, with the shift that would give HSE06's gap without the coupling, and without excitons, local fields or phonons", "program": "dft", "known_error": "In our tests it missed 15 measured gaps of compounds of Tl, Pb or Bi by 0.4 eV on average, mostly too low, and eight refractive indices were 4% too high."}, "notes": ["Each transition is smeared by 0.1 eV, which limits how well an onset is placed.", "The remaining notes are on the crystal's structure and ground state.", "Where empty 5f levels set the gap, that in r²SCAN can be far narrower than a hybrid functional's, and we haven't tested it against measurement.", "With spin–orbit coupling a gap in r²SCAN is usually too narrow, so it needn't be nearer the real one than the gap without."], "caution": "Some of these results are doubtful; see the notes after them.", "structure": {"cell": {"a": 5.306, "c": 15.391}, "sites": [["Li", "6c", 0, 0, 0.2032], ["Y", "3a", 0, 0, 0], ["Np", "3b", 0, 0, 0.5], ["O", "18f", 0.008, 0.3613, 0.2389]], "relaxed_in": "r²SCAN", "starting_structure": "a calculated one from the Alexandria database"}, "values": {"refractive_index_at_long_wavelengths": 2.07, "electronic_permittivity": 4.28, "refractive_index_at_589_nm": 2.16, "refractive_index_at_589_nm_by_polarisation": {"across c": 2.18, "along c": 2.12}, "birefringence_at_long_wavelengths": 0.038, "birefringence_at_589_nm": 0.059, "abbe_number": 12, "onset_of_direct_absorption_at_1_per_μm_eV": 2.89, "onset_above_band_gap_eV": 0.03, "onset_of_direct_absorption_at_10_per_μm_eV": 4.09, "direct_absorption_at_589_nm_per_μm": 0, "efficiency_of_an_ideal_solar_cell_0.5_μm_thick_by_direct_absorption_percent": 5.6}, "ground_state": {"method": "r²SCAN", "program": "dft", "energy_above_hull_meV_per_atom": 62, "magnetic_order": "none"}, "notes_on_the_results": {"notes": ["Every transition is moved up by 1.72 eV, which without the coupling would make the least direct gap 3.16 eV, as in HSE06. The coupling narrows r²SCAN's least direct gap by 0.27 eV, to 1.17 eV, which the shift makes 2.89 eV. It narrows r²SCAN's band gap by 0.29 eV, and the same change turns the 3.15 eV in HSE06 into 2.86 eV.", "Up to 10 eV, the mean ε₂, smoothed by 0.1 eV, has 5 peaks, of which the lowest in energy and the most prominent are 0.90 at 3.7 eV, 6.2 at 4.9 eV, 6.2 at 7.7 eV and 4.5 at 9.4 eV.", "Sunlight (AM1.5G) offers 2.7 mA/cm² above the band gap of 2.86 eV, of which a film 500 nm thick on a mirror, with no reflection at its front, absorbs 2.4. With only the radiative loss of a perfect absorber with that gap, a film's efficiency would be 5.6%. That is as uncertain as the absorption near the edge.", "Without the coupling, by the same functional and shift, absorption would reach 1 per μm at 3.16 eV, which is 0.01 eV above its band gap of 3.15 eV; the index at 589 nm would be 2.15; the Abbe number would be 17.4; a film's efficiency would be 2.6%.", "With an empty 5f shell, the real absorption can begin far under HSE06's gap. UO₃'s begins about 1 eV under it (Wei et al., Chem. Sci. 16, 6744, 2025), and uranyl salts absorb from 2.5 eV (Skrodzki et al., Sci. Rep. 8, 11629, 2018), though our HSE06 gives UO₂F₂ a gap of 5.0 eV. The shift exceeds the unshifted direct gap with the coupling, so the strength of the absorption near the edge is uncertain. r²SCAN misplaces the f levels of Np, so the transitions from or to them are unreliable."]}, "run_times": {"this_property": ["r²SCAN single point (10 atoms, 81 k-points): 10 s on 4 vCPUs (Intel Xeon).", "HSE06 single point with band energies (10 atoms, 5×5×5 k-mesh, bands at 6 k-points): 81 s on 16 vCPUs (Intel Xeon).", "r²SCAN+SOC single point with band energies (10 atoms, 81 k-points, with a search for the band edges over many further k-points): 63 s on 16 vCPUs (Intel Xeon).", "r²SCAN+SOC single point with independent-particle optics (10 atoms, 5×5×5 k-mesh, 20×20×20 k-mesh for the optics, 92 empty bands): 18 min on 32 vCPUs (Intel Xeon).", "r²SCAN single point with independent-particle optics (10 atoms, 5×5×5 k-mesh, 20×20×20 k-mesh for the optics, 46 empty bands): 3.5 min on 16 vCPUs (Intel Xeon).", "r²SCAN single point with independent-particle optics (10 atoms, 162 k-points, 46 empty bands, k·p interpolation between the k-points): 13 min on 4 vCPUs (Intel Xeon).", "Together these used 12 vCPU-hours."]}}